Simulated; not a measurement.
{"formula": "Ca5YbO6", "space_group": "C2/m", "property": "band gap", "method": {"name": "HSE06, without phonons or spin–orbit coupling, but for the values that name the coupling", "program": "dft", "known_error": "In our tests on two compounds of divalent ytterbium, HSE06's gap without spin–orbit coupling was 0.3 and 0.85 eV narrower than the measured one."}, "notes": ["The change that spin–orbit coupling makes to the gap is from HSE06 made self-consistent with it.", "HSE06 puts ytterbium's filled 4f levels too high, so a gap that starts from them is too narrow, and far too narrow with the coupling.", "Coordinates of k are in the reciprocal axes of the conventional cell.", "The remaining notes are on the crystal's structure and ground state.", "r²SCAN binds trivalent Yb too weakly, by about 0.6 eV for each Yb atom beyond its usual error, and divalent YbCl₂ by 0.4, in our tests against measurement."], "caution": "The crystal's structure or ground state is in some doubt; see the notes after the results.", "values": {"band_gap_eV": 1.42, "gap_type": "direct", "valence_top_at": "zone-boundary point k = (0.5, 0.5, −0.5)", "conduction_bottom_at": "zone-boundary point k = (0.5, 0.5, −0.5)", "least_direct_gap_eV": 1.42, "band_gap_with_spin_orbit_eV": 0.85, "least_direct_gap_with_spin_orbit_eV": 0.85}, "structure": {"cell": {"a": 5.873, "b": 10.171, "c": 5.872, "beta": 109.48}, "sites": [["Ca", "2a", 0, 0, 0], ["Ca", "4g", 0, 0.3332, 0], ["Ca", "4h", 0, 0.1666, 0.5], ["Yb", "2d", 0, 0.5, 0.5], ["O", "4i", 0.2521, 0, 0.7483], ["O", "8j", 0.2483, 0.3346, 0.749]], "relaxed_in": "r²SCAN", "starting_structure": "a calculated one from the Open Quantum Materials Database"}, "ground_state": {"method": "r²SCAN", "program": "dft", "energy_above_hull_meV_per_atom": 6, "band_gap_eV": 0.0, "band_gap_with_spin_orbit_eV": 0.0, "magnetic_order": "none"}, "notes_on_the_results": {"notes": ["The conduction bands are as low at the zone-boundary point k = (0, 1, 0), to within 0.01 eV.", "The structure was relaxed as a metal's, since r²SCAN leaves it no gap.", "The remaining notes are on the crystal's structure and ground state.", "r²SCAN puts ytterbium's filled 4f states too high, which often closes a gap. In that functional the crystal's electrons nearly fill whole bands, so the real one may well be a semiconductor.", "Spin–orbit coupling takes the ground state's density of states at the Fermi level from 0.23 to 0.00 per eV per atom."]}, "run_times": {"this_property": ["HSE06 single point with band energies, 2 runs (12 atoms): 64 s (80 k-points, bands at 7 k-points) and 80 s (100 k-points, bands at 8 k-points) on 16 vCPUs (AMD EPYC).", "HSE06+SOC single point with band energies, 2 runs (12 atoms, 80 k-points): 6.1 min (bands at 2 k-points) and 17 min (bands at 8 k-points) on 16 vCPUs.", "Together these used 6.9 vCPU-hours."]}}